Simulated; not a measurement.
{"material": "AuIn₂ with Ga on 7 of 14 In sites", "family": "alloyed compounds of solder joints and wire bonds", "design": {"compound": "AuIn2", "pad_additive": "none", "pad_percent": 40, "solder_additive": "Ga", "solder_percent": 50}, "formula": "AuInGa", "started_from": "a measured structure of the plain compound (Wyckoff, Crystal Structures, volume 1, 1963; Crystallography Open Database 9009001)", "space_group_of_that_start": "Fm-3m", "method": "r²SCAN, at 0 K, with the cell and atoms relaxed and without spin–orbit coupling", "check_against_measurements": {"summary": "For plain compounds the change of volume passed its check against diffraction, where differences between two missed by 1.6 percentage points (root mean square, 106 crystals), or 2.1 for those of Fe and Co (19). So did an additive's effect on it in alloys without Fe or Co, missing by 0.8 in 10 series. The heat was compared with calorimetry on 52 crystals, and on 11 additions, whose effects it missed by 3.7 kJ for each mole of atoms, against a bar of 2.5, and the energy above rivals is unchecked.", "properties": {"change of volume": {"bar": "missed, with an error in an additive's effect of 1.01 percentage points in alloys with Fe or Co, the only ones that missed, against a bar of 1 and 1.7 for predicting no change", "least_change_taken_as_resolved": "2.2 percentage points"}, "heat of reaction": {"bar": "missed, with an error in a change of 11 kJ for each mole of atoms, against a bar of 8 and 27 for predicting no change", "least_change_taken_as_resolved": "11.1 kJ/mol of atoms"}}}, "warnings": "The compound is in the lowest of the ordered structures that were tried, which isn't always the one that is known, and it may form only when hot or under pressure. Most measured compounds of Cu, Ni, Fe and Co give out more heat than is calculated, so a positive heat needn't mean that one doesn't form. The rivals are the elements and a list of binary compounds, calculated in the same way, with no solid solutions or ternary compounds. Phonons aren't tested.", "volume_change_on_forming_from_the_solid_elements_percent": 1.48, "heat_of_formation_kJ_per_mole_of_atoms": -23.59, "energy_above_its_rivals_kJ_per_mole_of_atoms": 2.32, "rivals_lowest_mixture_by_shares_of_the_atoms": {"AuGa2": 0.5, "AuIn2": 0.5}, "largest_move_of_an_atom_on_relaxing_angstrom": 0.2, "largest_strain_of_the_cells_shape_percent": 0.3, "passes_the_test_of_stability": true, "test_of_stability": "On relaxing, no atom moves by over 0.6 Å and the cell's shape strains by at most 12%. The crystal also lies at most 5 kJ for each mole of atoms above its rivals, or, if the compound without additives already lies above its own rivals, at most 5 kJ more than that.", "volume_cubic_angstrom_per_atom": 21.311, "density_g_per_cm3": 9.909, "structure_before_relaxing": {"cell_angstrom": [[5.9354, 3.4268, 3.6634], [-5.9354, 3.4268, 3.6634], [0.0, -6.8536, 3.6634]], "symbols": ["Au", "Ga", "Ga", "Au", "Ga", "Ga", "Au", "In", "Ga", "Au", "Ga", "In", "Au", "In", "In", "Au", "In", "Ga", "Au", "In", "In"], "fractional_positions": [[0.57143, 0.71429, -0.0], [0.53571, 0.39286, 0.10714], [0.46429, 0.75, 0.32143], [0.42857, 0.42857, 0.42857], [0.39286, 0.10714, 0.53571], [0.32143, 0.46429, 0.75], [0.85714, 0.28571, 0.14286], [0.82143, 0.96429, 0.25], [0.75, 0.32143, 0.46429], [0.14286, 0.85714, 0.28571], [0.10714, 0.53571, 0.39286], [0.03571, 0.89286, 0.60714], [-0.0, 0.57143, 0.71429], [0.96429, 0.25, 0.82143], [0.89286, 0.60714, 0.03571], [0.28571, 0.14286, 0.85714], [0.25, 0.82143, 0.96429], [0.17857, 0.17857, 0.17857], [0.71429, -0.0, 0.57143], [0.67857, 0.67857, 0.67857], [0.60714, 0.03571, 0.89286]]}, "structure_after_relaxing": {"cell_angstrom": [[5.9474, 3.4337, 3.6525], [-5.9474, 3.4337, 3.6525], [0.0, -6.8675, 3.6525]], "symbols": ["Au", "Ga", "Ga", "Au", "Ga", "Ga", "Au", "In", "Ga", "Au", "Ga", "In", "Au", "In", "In", "Au", "In", "Ga", "Au", "In", "In"], "fractional_positions": [[0.56059, 0.68962, 0.00357], [0.54023, 0.39017, 0.11987], [0.46015, 0.73895, 0.31969], [0.41993, 0.41993, 0.41993], [0.39017, 0.11987, 0.54023], [0.31969, 0.46015, 0.73895], [0.86655, 0.29472, 0.16498], [0.82291, 0.9596, 0.2504], [0.73895, 0.31969, 0.46015], [0.16498, 0.86655, 0.29472], [0.11987, 0.54023, 0.39017], [0.03593, 0.90055, 0.60781], [0.00357, 0.56059, 0.68962], [0.9596, 0.2504, 0.82291], [0.90055, 0.60781, 0.03593], [0.29472, 0.16498, 0.86655], [0.2504, 0.82291, 0.9596], [0.18048, 0.18048, 0.18048], [0.68962, 0.00357, 0.56059], [0.6733, 0.6733, 0.6733], [0.60781, 0.03593, 0.90055]]}, "additives_sites": "One ordered arrangement, the lowest that the learned potential PET-MAD found on relaxing candidates. It also gave the starting volume.", "unused_percentage": "Where the design's additive is \"none\", nothing is added, and the percentage beside it has no effect.", "run_times": ["search of arrangements with the learned potential PET-MAD (21 atoms): 64 s on 16 vCPUs (AMD EPYC).", "r²SCAN relaxation of the cell, 2 runs (21 atoms): 147 to 221 s each on 16 vCPUs (AMD EPYC).", "r²SCAN bands in the DFT code (21 atoms): 42 s on 16 vCPUs (AMD EPYC)."]}